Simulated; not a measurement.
{"formula": "Cu2HgSiS4", "space_group": "Pmn2_1", "property": "piezoelectric response", "method": {"name": "r²SCAN, from the Berry phases and stresses of strained cells, the Born charges and the vibrations at Γ, at 0 K", "program": "dft", "known_error": "In our tests of r²SCAN on three crystals like wurtzite, d₃₃ was 2 to 20% from the measured one, and a soft crystal's coefficients, or those whose electrons' and atoms' parts largely cancel, can be much further off."}, "notes": ["The coefficients are the independent ones of one domain, in Voigt's notation, with x along a and y in the plane of a and b. e is for a held strain, and d for a free crystal.", "The values leave out spin–orbit coupling.", "The remaining notes are on the crystal's structure and ground state.", "r²SCAN puts Cu's and Ag's filled d levels too high, so such a compound's gap is typically 0.6 to 1.1 eV too narrow, and can close."], "values": {"largest_longitudinal_e_C_per_m2": 0.44, "largest_longitudinal_d_pC_per_N": 5.0, "largest_shear_d_pC_per_N": 13.0, "size_of_hydrostatic_d_pC_per_N": 0.8, "largest_longitudinal_g_mV_m_per_N": 41.6, "largest_thickness_coupling_k2_percent": 1.1, "largest_shear_thickness_coupling_k2_percent": 3.3, "largest_clamped_film_e31f_C_per_m2": 0.57, "largest_harvesting_figure_GPa": 2.5, "e_C_per_m2": {"e15": 0.35, "e24": 0.13, "e31": 0.2, "e32": 0.3, "e33": -0.44}, "d_pC_per_N": {"d15": 13.0, "d24": 4.9, "d31": 1.9, "d32": 3.6, "d33": -4.7}, "elastic_constants_GPa": {"C11": 122, "C12": 61.6, "C13": 53.7, "C22": 115, "C23": 49.8, "C33": 154, "C44": 26.1, "C55": 26.8, "C66": 27.1}}, "structure": {"cell": {"a": 7.611, "b": 6.447, "c": 6.267}, "sites": [["Cu", "4b", 0.2489, 0.1734, 0], ["Hg", "2a", 0, 0.3479, 0.4949], ["Si", "2a", 0, 0.6812, 0.0056], ["S", "2a", 0, 0.3575, 0.0894], ["S", "2a", 0, 0.7117, 0.6648], ["S", "4b", 0.2228, 0.8407, 0.1362]], "relaxed_in": "r²SCAN", "starting_structure": "a calculated one from the Materials Project"}, "ground_state": {"method": "r²SCAN", "program": "dft", "energy_above_hull_meV_per_atom": 0, "magnetic_order": "none"}, "notes_on_the_results": {"notes": ["The longitudinal e is largest in size along c, at −0.44 C/m². Of that, +0.67 comes from the electrons with the atoms held, and −1.11 from the atoms' shifts.", "A plate's most nearly longitudinal thickness vibration has a coupling k² of up to 1.1%, with the plate's normal along c. Along it, the static permittivity with the cell held is 12.3, and the stiffness against stretching is 154 GPa. A shear thickness vibration's k² is up to 3.3%, with the normal along a.", "In a film that its substrate holds in the plane, the transverse coefficient e₃₁,f, which is the charge on its faces for a stretch in the plane, is up to 0.57 C/m² in size, with the film's normal along (x, y, z) = (0.90, 0.00, 0.44). The harvesting figure e₃₁,f²/ε is up to 2.5 GPa, with the normal along (x, y, z) = (0.89, 0.00, 0.45), where the film's relative permittivity is 14.6.", "In size, the largest longitudinal d is 5.0 pC/N, along (x, y, z) = (0.86, 0.00, 0.50). The largest voltage coefficient g of a plate with electrodes on its faces, which is d over the free crystal's permittivity, both along its normal, is 41.6 mV m/N, along c. The largest shear coefficient of any cut is 13.0 pC/N in size, with the field along a, and the shear in a plane that contains the field. The hydrostatic coefficient, which is the polarisation that an equal pressure on all sides gives, is 0.8 pC/N in size. For a field along the polar axis, in whichever sense gives the larger result, the least of the three principal strain coefficients is −3.6 pC/N."]}, "run_times": {"this_property": ["r²SCAN DFPT Γ-point phonons, permittivity and Born charges with their ground state (16 atoms, 120 k-points, 1,200-point k-mesh for the field's response in a reduced basis): 18 min on 16 vCPUs (AMD EPYC).", "r²SCAN single point with Berry-phase polarisation (16 atoms, 336 k-points): 10 s on one H100 GPU.", "r²SCAN single point with Berry-phase polarisation, 6 runs (16 atoms, 336 k-points): 72 s to 2.1 min each on 16 vCPUs, summing to 9.8 min.", "Together these used 7.5 vCPU-hours and 10 s of an H100."]}}